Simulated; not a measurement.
{"material": "amorphous SiO₂/largely crystalline HfO₂ with an oxide layer of 75% V and 25% Zr", "family": "dipole layers between amorphous silica and largely crystalline hafnia", "design": {"dopant": "Zr", "codopant": "V", "share": 75}, "added_cations_1e14_per_cm2": {"V": 5.44, "Zr": 1.81}, "method": "Learned potentials made this structure. NEP89 quenched the two films, and PET-MAD relaxed them, and then, with every mass set to 25 u, melted the middle of the stack at 5000 K, held it at 3200 K for 4.5 ps, cooled it to 1400 K in 9 ps and then to 100 K, and relaxed it. r²SCAN at 500 eV (PAW, Γ point, dipole correction) then relaxed it for up to 12 steps, towards 0.12 eV/Å. Atoms tagged 0 stayed where the potentials put them, and those tagged 2 moved as one body. The undoped stacks' and crystalline oxides' values were calculated beforehand in the DFT code, with the same PAW files. A threshold shift is the vacuum step of a blank, which is the same stack with a layer of HfO₂, less this stack's.", "check_against_measurements": "This method missed its check: for six elements, differences between mean shifts were 0.32 V off, where 0.25 was allowed and predicting no change gives 0.44. That supports a large change's direction, and not its size. The other quantities are unchecked. No measured shift was compared for V. No measured shift was compared for Zr.", "limits": "There is no silicon channel, gate metal or fixed charge, and the layer was put at the interface by hand. The potentials have no explicit long-range electrostatics. PET-MAD's energies favour large dipoles more than r²SCAN's do, so it probably exaggerates differences between layers. The slab's free faces can set its gap. The melt's height is fixed by an assumed volume for each oxide, which the added thickness mostly repeats.", "note": "This is one small glass. Its step scatters from glass to glass by 0.6 to 1.2 V, depending on the layer, so only the mean of many is a prediction. A state's shares are as the DFT code divides it among the atoms, and another division would give other shares.", "zero_of_the_shifts": "The blank only adds HfO₂ to HfO₂, which should shift nothing, yet its vacuum step lies 0.26 ± 0.05 V from that of the stack with no layer, for an unknown cause. So the zero of these shifts is unsure by about that much, and those from the blank were mostly more negative than the measured ones. This layer's mean shift is negative from the blank and positive from the stack with no layer, so the calculation doesn't show which way it moves a threshold.", "threshold_shift_of_all_cells_V": {"mean": -0.141, "standard_error": 0.065, "cells": 125, "mean_from_the_stack_with_no_layer": 0.126}, "r2SCAN": {"vacuum_step_hafnia_less_silica_eV": -2.128, "slab_gap_eV": 2.407, "highest_filled_state_shares": {"O": 0.96, "Si": 0.0, "Hf": 0.02, "V": 0.02, "Zr": 0.01}, "lowest_empty_state_shares": {"O": 0.23, "Si": 0.0, "Hf": 0.01, "V": 0.75, "Zr": 0.01}, "threshold_shift_V": 0.558, "largest_force_left_eV_per_angstrom": 0.113, "dopants": {"V": {"effective_coordination_number": 3.86, "oxygen_bond_angstrom": 1.724, "share_of_its_oxygens_on_Si": 0.1, "share_of_its_oxygens_on_Hf": 0.4}, "Zr": {"effective_coordination_number": 4.29, "oxygen_bond_angstrom": 2.004, "share_of_its_oxygens_on_Si": 0.25, "share_of_its_oxygens_on_Hf": 0.12}}, "Si_O_Si_bridges": 46, "oxygens_on_one_Si": 4, "O_O_bonds": 0}, "structure_from_the_learned_potentials": {"cell_angstrom": [10.5, 10.5, 30.0], "elements": "O Si Si O O Si Si O O Si O O O O O O Si Si O O O O O Si O O O O O Si O O Si Si Si O O O O O Si O Si O O Si O Si O O O O O O Si Si Si O Si O Si O O O O O Si Si Si O O O O O O O Hf O O Hf Hf O Hf O Hf O O Hf O O O Hf O O Hf O Hf O O Hf O O O O Hf O O O Hf Hf O O O Hf O Hf O Hf O O O Hf O Hf O Hf O O O Hf O O Hf O O Hf O Hf O O O Hf O O O O O O V O O V O Zr O O V O O V O O O O V O O O Zr V O", "tags": "011101101001001000001100111100000101100011010011010001100011010011011000122121121211212112122221111211222212211222212111211221121211122122112122111111111111111111111111111", "positions_angstrom": [[3.617, 1.126, 7.457], [0.114, 1.73, 11.666], [7.972, 0.492, 11.911], [7.985, 0.671, 10.292], [2.63, 7.328, 5.63], [7.075, 5.684, 11.718], [3.145, 1.394, 11.511], [6.095, 4.151, 5.867], [7.293, 6.823, 12.856], [1.507, 3.139, 6.253], [9.418, 0.23, 6.084], [1.844, 8.35, 9.949], [2.141, 4.634, 6.014], [0.182, 6.115, 6.076], [6.124, 2.832, 10.2], [10.441, 2.784, 5.92], [6.279, 2.517, 6.057], [1.749, 6.162, 6.406], [7.219, 9.412, 6.936], [8.988, 1.961, 8.007], [3.571, 10.363, 11.7], [9.499, 0.796, 12.439], [2.459, 2.173, 5.356], [8.832, 9.543, 7.036], [6.447, 4.274, 12.296], [4.444, 8.063, 11.374], [9.87, 7.926, 10.943], [1.901, 8.142, 12.378], [9.32, 8.074, 6.64], [2.61, 7.685, 8.726], [4.846, 8.746, 6.397], [6.202, 2.205, 7.656], [6.778, 5.261, 6.858], [7.725, 8.27, 13.488], [9.443, 6.507, 7.012], [10.47, 1.402, 10.08], [6.87, 1.594, 12.388], [1.699, 2.822, 7.848], [9.465, 6.393, 8.643], [7.808, 2.2, 5.606], [0.995, 7.642, 11.13], [6.06, 6.25, 10.596], [3.26, 8.761, 6.173], [0.738, 6.039, 10.751], [5.09, 1.649, 5.341], [9.194, 1.832, 6.382], [2.93, 1.647, 9.938], [3.398, 8.896, 12.334], [9.324, 9.931, 8.535], [8.526, 5.507, 10.974], [3.969, 6.852, 9.039], [2.619, 8.9, 7.651], [6.53, 4.688, 8.357], [1.644, 1.456, 12.129], [5.924, 2.779, 11.801], [3.077, 2.262, 8.484], [6.088, 8.315, 7.303], [6.265, 6.781, 6.813], [9.677, 6.389, 10.26], [10.259, 3.237, 12.113], [3.602, 1.123, 5.826], [4.335, 2.393, 12.072], [8.343, 5.433, 6.513], [1.749, 6.509, 8.014], [7.608, 9.488, 12.407], [2.448, 10.006, 17.122], [5.746, 3.326, 8.734], [9.187, 0.89, 9.227], [5.142, 7.432, 10.03], [5.972, 8.356, 8.936], [3.092, 10.142, 5.323], [4.138, 3.494, 8.584], [9.254, 9.667, 20.84], [0.259, 7.942, 22.653], [0.307, 9.693, 24.608], [9.469, 6.085, 20.12], [1.673, 9.692, 23.133], [1.321, 7.916, 18.876], [7.204, 4.593, 19.07], [6.922, 2.685, 23.152], [10.426, 7.961, 20.427], [5.511, 0.94, 22.663], [8.072, 2.628, 19.075], [4.231, 2.83, 20.841], [9.514, 4.436, 24.244], [9.191, 8.243, 18.775], [8.366, 9.689, 24.673], [0.157, 4.446, 20.502], [9.159, 6.38, 16.776], [8.033, 4.435, 22.865], [4.251, 5.917, 20.294], [6.922, 6.186, 23.151], [3.109, 9.69, 24.668], [8.368, 6.189, 24.673], [1.673, 2.691, 23.131], [6.354, 9.702, 20.919], [5.431, 7.718, 20.588], [1.774, 4.466, 19.154], [9.433, 2.778, 20.667], [6.925, 9.687, 23.147], [1.355, 9.64, 20.918], [3.787, 8.263, 19.525], [5.552, 2.685, 24.624], [5.506, 4.435, 22.665], [1.672, 6.192, 23.133], [2.788, 7.942, 22.849], [7.064, 9.602, 17.214], [8.036, 7.937, 22.86], [9.512, 7.938, 24.243], [5.641, 4.416, 20.469], [6.623, 6.131, 21.125], [5.508, 7.931, 22.665], [8.367, 2.685, 24.677], [9.514, 0.938, 24.242], [5.553, 6.184, 24.624], [2.407, 9.731, 19.081], [0.256, 4.44, 22.652], [5.438, 1.128, 20.594], [6.645, 7.011, 16.858], [7.936, 2.64, 17.069], [0.309, 2.691, 24.609], [2.775, 2.508, 19.444], [6.787, 2.716, 20.973], [4.255, 4.439, 24.246], [5.551, 9.688, 24.614], [2.664, 6.404, 19.168], [1.43, 6.26, 20.951], [2.79, 0.939, 22.847], [6.684, 1.063, 19.069], [4.255, 7.938, 24.246], [6.783, 7.851, 19.203], [2.62, 0.827, 15.06], [10.426, 0.918, 20.55], [2.786, 4.444, 22.849], [0.308, 6.189, 24.61], [7.836, 9.748, 19.227], [0.261, 0.945, 22.651], [4.256, 0.938, 24.244], [6.598, 8.63, 14.618], [1.457, 2.706, 21.016], [8.039, 0.938, 22.857], [8.135, 6.447, 18.458], [3.11, 2.69, 24.66], [3.11, 6.192, 24.665], [6.025, 4.568, 16.37], [6.378, 2.169, 14.986], [3.922, 3.272, 15.663], [1.058, 5.412, 16.731], [4.476, 4.28, 16.994], [9.906, 3.902, 18.458], [4.391, 8.608, 16.358], [0.76, 3.93, 17.353], [1.928, 3.216, 14.035], [10.394, 3.878, 13.967], [4.654, 3.529, 18.545], [9.156, 0.847, 18.954], [2.359, 2.426, 15.436], [3.829, 0.65, 19.515], [8.51, 3.845, 14.607], [6.198, 8.486, 16.304], [1.683, 8.193, 15.518], [2.283, 2.86, 17.39], [0.195, 5.78, 14.032], [3.661, 9.081, 13.922], [7.233, 3.304, 15.675], [1.343, 1.021, 19.126], [3.666, 5.728, 17.42], [9.142, 8.163, 14.269], [10.368, 7.092, 15.416], [2.956, 9.295, 15.613], [0.414, 2.937, 15.908]]}, "structure_after_r2SCAN": {"cell_angstrom": [10.5, 10.5, 30.0], "elements": "O Si Si O O Si Si O O Si O O O O O O Si Si O O O O O Si O O O O O Si O O Si Si Si O O O O O Si O Si O O Si O Si O O O O O O Si Si Si O Si O Si O O O O O Si Si Si O O O O O O O Hf O O Hf Hf O Hf O Hf O O Hf O O O Hf O O Hf O Hf O O Hf O O O O Hf O O O Hf Hf O O O Hf O Hf O Hf O O O Hf O Hf O Hf O O O Hf O O Hf O O Hf O Hf O O O Hf O O O O O O V O O V O Zr O O V O O V O O O O V O O O Zr V O", "tags": "011101101001001000001100111100000101100011010011010001100011010011011000122121121211212112122221111211222212211222212111211221121211122122112122111111111111111111111111111", "positions_angstrom": [[3.617, 1.126, 7.457], [0.137, 1.751, 11.64], [7.988, 0.542, 11.906], [8.0, 0.71, 10.292], [2.63, 7.328, 5.63], [7.074, 5.709, 11.714], [3.15, 1.413, 11.506], [6.095, 4.151, 5.867], [7.296, 6.861, 12.846], [1.507, 3.139, 6.253], [9.418, 0.23, 6.084], [1.843, 8.345, 9.949], [2.141, 4.634, 6.014], [0.182, 6.115, 6.076], [6.131, 2.845, 10.202], [10.441, 2.784, 5.92], [6.279, 2.517, 6.057], [1.749, 6.162, 6.406], [7.219, 9.412, 6.936], [8.988, 1.961, 8.007], [3.571, 10.377, 11.666], [9.508, 0.858, 12.442], [2.459, 2.173, 5.356], [8.832, 9.543, 7.036], [6.431, 4.307, 12.293], [4.44, 8.067, 11.375], [9.868, 7.931, 10.933], [1.896, 8.169, 12.373], [9.32, 8.074, 6.64], [2.61, 7.685, 8.726], [4.846, 8.746, 6.397], [6.202, 2.205, 7.656], [6.778, 5.261, 6.858], [7.734, 8.311, 13.454], [9.443, 6.507, 7.012], [10.494, 1.381, 10.069], [6.887, 1.637, 12.393], [1.699, 2.822, 7.848], [9.465, 6.393, 8.643], [7.808, 2.2, 5.606], [0.99, 7.647, 11.129], [6.061, 6.269, 10.594], [3.26, 8.761, 6.173], [0.735, 6.042, 10.767], [5.09, 1.649, 5.341], [9.194, 1.832, 6.382], [2.921, 1.662, 9.941], [3.393, 8.92, 12.31], [9.324, 9.931, 8.535], [8.527, 5.523, 10.984], [3.969, 6.852, 9.039], [2.619, 8.9, 7.651], [6.53, 4.688, 8.357], [1.652, 1.47, 12.142], [5.924, 2.805, 11.797], [3.077, 2.262, 8.484], [6.088, 8.315, 7.303], [6.265, 6.781, 6.813], [9.68, 6.392, 10.254], [10.301, 3.278, 12.054], [3.602, 1.123, 5.826], [4.343, 2.403, 12.076], [8.343, 5.433, 6.513], [1.749, 6.509, 8.014], [7.633, 9.531, 12.384], [2.484, 10.116, 17.074], [5.746, 3.326, 8.734], [9.198, 0.892, 9.218], [5.138, 7.441, 10.024], [5.972, 8.356, 8.936], [3.092, 10.142, 5.323], [4.138, 3.494, 8.584], [9.28, 9.762, 20.78], [0.268, 8.044, 22.598], [0.316, 9.795, 24.552], [9.501, 6.184, 20.076], [1.682, 9.793, 23.078], [1.352, 8.015, 18.819], [7.236, 4.688, 19.014], [6.931, 2.787, 23.096], [10.456, 8.056, 20.363], [5.52, 1.042, 22.608], [8.101, 2.718, 19.015], [4.261, 2.934, 20.771], [9.523, 4.538, 24.188], [9.223, 8.332, 18.716], [8.375, 9.791, 24.618], [0.186, 4.546, 20.439], [9.189, 6.438, 16.725], [8.042, 4.536, 22.809], [4.296, 6.011, 20.207], [6.931, 6.288, 23.096], [3.118, 9.792, 24.612], [8.377, 6.291, 24.618], [1.682, 2.792, 23.075], [6.381, 9.803, 20.865], [5.461, 7.814, 20.532], [1.804, 4.569, 19.086], [9.463, 2.88, 20.606], [6.934, 9.789, 23.092], [1.38, 9.742, 20.866], [3.809, 8.361, 19.492], [5.561, 2.787, 24.568], [5.516, 4.536, 22.61], [1.681, 6.294, 23.078], [2.797, 8.044, 22.794], [7.082, 9.688, 17.166], [8.046, 8.039, 22.804], [9.521, 8.04, 24.188], [5.677, 4.52, 20.408], [6.647, 6.228, 21.071], [5.517, 8.032, 22.609], [8.376, 2.786, 24.621], [9.523, 1.04, 24.187], [5.562, 6.285, 24.568], [2.442, 9.828, 19.022], [0.266, 4.542, 22.596], [5.464, 1.226, 20.532], [6.663, 7.089, 16.84], [8.0, 2.732, 17.01], [0.318, 2.793, 24.553], [2.806, 2.601, 19.387], [6.81, 2.816, 20.915], [4.264, 4.541, 24.19], [5.56, 9.789, 24.559], [2.701, 6.508, 19.112], [1.466, 6.359, 20.892], [2.8, 1.041, 22.792], [6.711, 1.164, 19.011], [4.264, 8.04, 24.19], [6.814, 7.949, 19.159], [2.63, 0.929, 15.018], [10.455, 1.018, 20.491], [2.795, 4.545, 22.794], [0.317, 6.291, 24.554], [7.864, 9.844, 19.17], [0.27, 1.047, 22.596], [4.266, 1.04, 24.188], [6.606, 8.684, 14.586], [1.489, 2.814, 20.959], [8.048, 1.039, 22.801], [8.164, 6.542, 18.396], [3.119, 2.792, 24.604], [3.119, 6.294, 24.609], [6.092, 4.658, 16.291], [6.363, 2.231, 14.99], [3.944, 3.386, 15.619], [1.111, 5.528, 16.684], [4.539, 4.391, 16.931], [9.952, 4.016, 18.403], [4.42, 8.695, 16.332], [0.801, 4.04, 17.293], [1.952, 3.33, 13.987], [10.411, 3.96, 13.892], [4.698, 3.603, 18.463], [9.188, 0.944, 18.898], [2.384, 2.533, 15.389], [3.858, 0.745, 19.465], [8.507, 3.886, 14.505], [6.213, 8.56, 16.268], [1.712, 8.271, 15.486], [2.303, 2.954, 17.33], [0.194, 5.862, 13.975], [3.674, 9.131, 13.9], [7.267, 3.367, 15.619], [1.372, 1.121, 19.075], [3.724, 5.828, 17.375], [9.144, 8.219, 14.244], [10.4, 7.171, 15.365], [2.981, 9.381, 15.57], [0.437, 3.05, 15.856]]}, "run_times": ["melt and quench of 2 cells with the learned potential PET-MAD, 64 runs (171 atoms): 2,370 to 6,006 s each on 4 vCPUs (AMD EPYC, Intel Xeon).", "r²SCAN relaxation, 128 runs (171 atoms): 114 to 1,258 s each on 16 vCPUs (AMD EPYC, Intel Xeon).", "HSE06 single point, 3 runs (171 atoms): 1,173 to 1,382 s each on 16 vCPUs (Intel Xeon)."]}